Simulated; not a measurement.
{"formula": "BaSr", "space_group": "Fd-3m", "property": "Bader charges", "method": {"name": "r²SCAN, with Bader's analysis of the density", "program": "our DFT code", "known_error": "In our tests on over 100 crystals, our DFT code's and VASP's mean charges of an element differed by 0.01 e in the median, and by about 0.3 e at most, in perchlorates, where our DFT code's match a calculation with all the electrons."}, "notes": ["A Bader charge is not an oxidation state: in a salt it's usually smaller, and in an alloy it also counts how the atoms share the space.", "Our own script averages the atoms' charges, and gives any maximum of the density on a bond between two like atoms of a non-metal or metalloid to those atoms."], "caution": "Some of these results are doubtful; see the notes after them.", "structure": {"origin_choice": 2, "cell": {"a": 9.871}, "sites": [["Ba", "8a", 0.125, 0.125, 0.125], ["Sr", "8b", 0.375, 0.375, 0.375]], "relaxed_in": "r²SCAN", "starting_structure": "a calculated one from the Alexandria database"}, "values": {"mean_charges_e": null}, "ground_state": {"method": "r²SCAN", "program": "our DFT code", "energy_above_hull_meV_per_atom": 12, "magnetic_order": "antiferromagnetic"}, "notes_on_the_results": {"notes": ["A run for this analysis departs from the ground state's: a moment differs by 0.16 μB. So one of the two isn't converged, or they are in different states. For that reason its figures, which follow, don't count as the crystal's values.", "Bader charges, in e, as each element's mean: Ba +0.26 and Sr −0.26.", "The atoms' regions have mean volumes, in Å³, of: Ba 56.2 and Sr 64.1.", "The remaining notes are on the crystal's structure and ground state.", "The crystal lies 12 meV per atom above another structure of this formula, one built by analogy in space group C2/m.", "Only some starts reach its moments, and DFT often gives such a metal moments that the real one lacks, so this one's may not be real.", "In its magnetic order, a distortion shifts atoms by up to 0.06 Å, which is averaged out in the structure that is given."]}, "run_times": {"this_property": ["Our DFT code, r²SCAN single point with Bader charges, 2 runs (8 atoms, 512 k-points, spin-polarised): 58 to 75 s each on 16 vCPUs (Intel Xeon)."]}}